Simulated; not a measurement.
{"formula": "Pb2Zr3S8", "space_group": "C2/m", "property": "refractive index and optical absorption", "method": {"name": "r²SCAN+rVV10 by independent particles, moved to HSE06's gap, without excitons, local fields, phonons or spin–orbit coupling", "program": "dft", "known_error": "In our tests on 54 crystals with direct gaps over 1.2 eV, it missed the refractive index measured below the gap by 3% on average, while Abbe numbers were about a quarter too high, and absorption near the edge was often only half the measured."}, "notes": ["The onsets share the error of HSE06's gap. In our tests on 150 semiconductors to which it gave 1 to 4 eV, HSE06 missed the measured gap by 0.3 eV on average, and was up to about 1 eV too narrow in ionic ones.", "Coordinates of k are in the reciprocal axes of the conventional cell."], "caution": "Some of these results are doubtful; see the notes after them.", "values": {"refractive_index_at_long_wavelengths": 2.92, "electronic_permittivity": 8.54, "refractive_index_at_589_nm": 3.63, "refractive_index_at_589_nm_by_polarisation": {"along b": 3.5, "nearly perpendicular to the ab plane": 3.53, "at 8° from a": 3.86}, "birefringence_at_long_wavelengths": 0.157, "birefringence_at_589_nm": 0.357, "abbe_number": null, "onset_of_direct_absorption_at_1_per_μm_eV": 2.02, "onset_above_band_gap_eV": 0.33, "onset_of_direct_absorption_at_10_per_μm_eV": 2.4, "direct_absorption_at_589_nm_per_μm": 5.7, "efficiency_of_an_ideal_solar_cell_0.5_μm_thick_by_direct_absorption_percent": 17.7}, "structure": {"cell": {"a": 14.096, "b": 7.501, "c": 6.518, "beta": 108.08}, "sites": [["Pb", "4i", 0.2667, 0, 0.8384], ["Zr", "2a", 0, 0, 0], ["Zr", "4h", 0, 0.2609, 0.5], ["S", "4i", 0.1045, 0, 0.3988], ["S", "4i", 0.3855, 0, 0.5468], ["S", "8j", 0.108, 0.2354, 0.8976]], "relaxed_in": "r²SCAN+rVV10", "starting_structure": "a calculated one from the Alexandria database"}, "ground_state": {"method": "r²SCAN+rVV10", "program": "dft", "energy_above_hull_meV_per_atom": 35, "magnetic_order": "none"}, "notes_on_the_results": {"notes": ["Every transition is moved up by 0.46 eV, which makes the least direct gap 2.02 eV, as in HSE06. The band gap in HSE06 is 1.69 eV, and without phonons nothing is absorbed between the two.", "The transition across r²SCAN+rVV10's least direct gap, at a point near k = (0.12, 0, 0.2), is allowed: its Kane energy 2|p|²/m is 1.18 eV, as a mean over polarisations.", "The polarisations' onsets lie close together: their spread, from where one reaches 1 per μm to where all do, is 0.06 eV.", "Up to 9 eV, the mean ε₂, smoothed by 0.1 eV, has peaks of 12 at 3.2 eV and 9.1 at 6.1 eV.", "Light of 589 nm lies above the direct gap, so the index there is the real part of a complex one, which we haven't tested and which can change fast with the wavelength. The mean index rises by 0.3680 from 656 to 486 nm, for an Abbe number of 7.1, which doesn't count, since the crystal absorbs at or near those wavelengths.", "Sunlight (AM1.5G) offers 22.7 mA/cm² above the band gap of 1.69 eV, of which a film 500 nm thick on a mirror, with no reflection at its front, absorbs 13.9 by direct transitions. With only the radiative loss of a perfect absorber with that gap, a film's efficiency would be 17.7%. With so indirect a gap a real film also absorbs with a phonon's help, as silicon does, and could be far more efficient.", "Spin–orbit coupling, which is left out, narrows the least direct gap by 0.06 eV, and may move the onsets by as much.", "The remaining notes are on the crystal's structure and ground state.", "Spin–orbit coupling narrows the gap in r²SCAN+rVV10 little, if at all. In our tests on such compounds of Pb, Bi or Po, that gap was typically 20 to 30% narrower than HSE06's, which may itself be too wide."]}, "run_times": {"this_property": ["HSE06 single point with band energies (13 atoms, 48 k-points, bands at 6 k-points): 22 s on 16 vCPUs (AMD EPYC).", "r²SCAN+rVV10 single point with independent-particle optics (13 atoms, 60 k-points, 131 bands, k·p interpolation between the k-points): 96 s on 4 vCPUs (AMD EPYC).", "r²SCAN+rVV10 single point with independent-particle optics (13 atoms, 60 k-points, 1 k-point for the optics, 39 empty bands): 44 s on 4 vCPUs (AMD EPYC).", "Together these used 15 vCPU-minutes."]}}